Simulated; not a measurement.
{"formula": "Y3GaTe2", "space_group": "Immm", "property": "optical response and colour of a metal", "method": {"name": "r²SCAN+rVV10", "program": "dft", "known_error": "In our tests on 21 metals, its reflectance near 633 nm missed the measured one by 4 percentage points in the median, but by 19 to 28 in copper, TiN and AuAl₂, and in an earlier test by 38 in VN."}, "notes": ["The spectrum is that of independent particles, without local fields or spin–orbit coupling. The free electrons' damping isn't calculated, but taken as 0.1 eV. The transitions between bands are smeared by 0.1 eV, and their lifetimes, which would smooth peaks and dips, are left out.", "A reflectance is a flat surface's at normal incidence, and the colour is that of its mirror reflection in daylight. They and ε are means over polarisations. The film is free-standing and has that mean ε, and the sunlight is AM1.5G. The sphere is far smaller than the wavelength, and a value for a range is a mean over photon energy.", "The lowest plasmon is taken as the first energy at which ε₁ rises through zero with an ε₂ under 2, or under 5 if that zero is sharp. The strongest peak of energy loss can lie far higher. Over 8 eV ε₁ often grazes zero, so the plasmon can be many eV wide, and another zero could have counted. Its energy hasn't been tested against measurement."], "values": {"unscreened_plasma_energy_of_free_electrons_eV": 2.23, "least_unscreened_plasma_energy_over_polarisations_eV": 1.74, "polarisation_of_plasmon_and_onset": "along a", "lowest_plasmon_eV": 14.96, "interband_onset_eV": null, "reflectance_percent": {"450 nm": 34, "550 nm": 34, "633 nm": 37, "650 nm": 38}, "permittivity_at_633_nm": {"ε1": 3.2, "ε2": 9.9}, "interband_ε2": {"0.5 eV": 28, "0.75 eV": 21, "1 eV": 17, "1.25 eV": 16, "1.5 eV": 13, "2 eV": 9.6, "3 eV": 8.1, "5 eV": 6.9}, "colour_CIELAB": {"L*": 65, "a*": 3, "b*": 0, "C*": 3}, "sunlight_absorbed_by_an_opaque_piece_percent": 59, "daylight_through_a_10_nm_film_percent": 45, "width_of_hyperbolic_range_eV": 0.0, "absorption_of_a_small_sphere_in_water_um2_per_um3": {"400 to 700 nm": 17, "700 to 1350 nm": 8.4}, "mean_interband_ε2_from_800_to_2500_nm": 18}, "structure": {"cell": {"a": 4.211, "b": 6.061, "c": 13.186}, "sites": [["Y", "2a", 0, 0, 0], ["Y", "4i", 0, 0, 0.3495], ["Ga", "2d", 0.5, 0, 0.5], ["Te", "4j", 0.5, 0, 0.1734]], "relaxed_in": "r²SCAN+rVV10", "starting_structure": "a calculated one from the Alexandria database"}, "ground_state": {"method": "r²SCAN+rVV10", "program": "dft", "energy_above_hull_meV_per_atom": 19, "magnetic_order": "none"}, "notes_on_the_results": {"notes": ["The free electrons' plasma energy is 2.23 eV (2.5 along a, 2.3 along b and 1.7 along c). The plasmon is given for light polarised along a, where the crystal conducts best. That polarisation's ε₁ first rises through zero at 0.97 eV, but with an ε₂ of 18 that is too damped to count as a plasmon. The lowest zero that is sharp, or has little loss, is the plasmon at 14.96 eV.", "Up to 8 eV, the mean ε₂ of the transitions between bands has a local peak of 8.4 at 6.1 eV. For light polarised along a, the ε₂ of the transitions between bands is already over 1 at 0.3 eV, the lowest energy that is looked at, so no onset is given. A clear window, in which it stays under 1 just above the plasmon, is looked for only where the plasmon lies under 5 eV.", "At 633 nm, by axis, ε is 3.6 + 9.1i along a, 3.1 + 7.9i along b and 2.9 + 13i along c. Depending on the polarisation, it reflects 35% along a, 33% along b and 43% along c, a contrast of 10 points.", "The absorption of a small sphere of it in water has no strong, clear peak between 0.5 and 5 eV, but rises to 45 μm² per μm³ by 5 eV. The sphere's plasmon needs ε₁ near −3.5 and a small ε₂.", "From 0.32 eV to 0.96 eV, ε₁ is negative for one polarisation and positive for another, and that is the widest of several such stretches. But to count as hyperbolic it has to be larger in size than ε₂ in both, and no such range is 0.05 eV wide. Within that stretch it comes nearest at 0.47 eV, where ε is −8.3 + 39i along a, 1.3 + 34i along b and 6.0 + 27i along c."]}, "run_times": {"this_property": ["r²SCAN+rVV10 single point with independent-particle optics (6 atoms, 360 k-points, 180-point k-mesh for the optics, 103 bands, k·p interpolation between the k-points): 55 s on 4 vCPUs (AMD EPYC)."]}}